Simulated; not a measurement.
{"formula": "TaTe2", "space_group": "P6_3/mmc", "property": "electric field gradients and quadrupole couplings", "method": {"name": "r²SCAN+rVV10", "program": "dft", "known_error": "In our tests on 74 crystals, none a known magnet or with a U, 83 quadrupole couplings lay typically 10% from the measured ones, but small ones can be far off, and in four salts with nearly degenerate d orbitals Fe's Mössbauer splittings were mostly 1.6 to 3 times too large."}, "notes": ["The gradients are for atoms at rest. Vzz is the tensor's principal value of largest size. A coupling is the size of eQVzz/h, for the isotope's tabulated quadrupole moment Q (Stone, IAEA, INDC(NDS)-0833, 2021). A site's number counts its element's sites in the structure's order.", "Spin–orbit coupling is left out, which can move the gradients at and beside Ta and Te. In our tests it moved some heavy elements' by next to nothing, and Bi's in Bi₂Se₃ by over half.", "The remaining notes are on the crystal's structure and ground state.", "The magnetic orders were compared without spin–orbit coupling, which is strong on Ta, and can change which is lowest.", "r²SCAN+rVV10 can give a metal moments that are too large, or that the real one lacks, and can choose the wrong order."], "caution": "Some of these results are doubtful; see the notes after them.", "structure": {"cell": {"a": 3.696, "c": 27.63}, "sites": [["Ta", "2a", 0, 0, 0], ["Ta", "2b", 0, 0, 0.25], ["Te", "4f", "1/3", "2/3", 0.0651], ["Te", "4f", "1/3", "2/3", 0.6847]], "relaxed_in": "r²SCAN+rVV10", "starting_structure": "a calculated one from the Alexandria database"}, "values": {"sites": {"Ta1": {"Vzz_1e21_V_per_m2": -20.2, "asymmetry": 0.02, "Vzz_axis": "along c", "isotope": "181Ta", "quadrupole_coupling_size_MHz": 1550, "highest_NQR_line_MHz": 332}, "Ta2": {"Vzz_1e21_V_per_m2": -18.9, "asymmetry": 0.03, "Vzz_axis": "along c", "isotope": "181Ta", "quadrupole_coupling_size_MHz": 1445, "highest_NQR_line_MHz": 310}, "Te1": {"Vzz_1e21_V_per_m2": -9.51, "asymmetry": 0.01}, "Te2": {"Vzz_1e21_V_per_m2": -9.65, "asymmetry": 0.03}}}, "ground_state": {"method": "r²SCAN+rVV10", "program": "dft", "energy_above_hull_meV_per_atom": 27, "magnetic_order": "antiferromagnetic"}, "notes_on_the_results": {"notes": ["By Löwdin's projections, Ta1's d orbitals hold 4.09 electrons, and dxy + dx²−y² − (dxz + dyz)/2 − dz² is −0.17, with z along the axis of Vzz; Ta2's d orbitals hold 4.08 electrons, and dxy + dx²−y² − (dxz + dyz)/2 − dz² is −0.09, with z along the axis of Vzz. These counts move charge from anions to cations, so they compare only between sites with like neighbours, and to about 0.03 electron. A positive imbalance makes Vzz more positive, but uneven p orbitals, which aren't counted, often outweigh it.", "At Te1 and Te2, a coarser mesh of k-points may change the gradient by up to a quarter, or by 0.04 × 10²¹ V/m² where it is small.", "The gradients are those of the magnetic state, whose order, uneven filling of the orbitals or slight distortion can give a site a gradient or an asymmetry that the structure's symmetry forbids. Where it makes a site's atoms differ, the largest is given. Vzz runs from −9.65 to −9.17 at Te2. An NQR line leaves out the hyperfine field of that order, which would split it.", "The remaining notes are on the crystal's structure and ground state.", "The crystal lies 27 meV per atom above another structure of this formula, one from the Materials Project in space group C2/m."]}, "run_times": {"this_property": ["r²SCAN+rVV10 single point with electric field gradients, 2 runs (48 atoms, spin-polarised): 6.9 min (48 k-points) and 21 min (72 k-points) on 16 vCPUs (Intel Xeon).", "r²SCAN+rVV10 single point (48 atoms, 96 k-points, spin-polarised): 19 min on 32 vCPUs (Intel Xeon).", "Together these used 18 vCPU-hours."]}}